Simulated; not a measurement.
{"formula": "La(SO4)(OH)", "space_group": "P2_1/c", "property": "refractive index and optical absorption", "method": {"name": "r²SCAN by independent particles, moved to HSE06's gap, without excitons, local fields, phonons or spin–orbit coupling", "program": "dft", "known_error": "In our tests on 54 crystals with direct gaps over 1.2 eV, it missed the refractive index measured below the gap by 3% on average, while Abbe numbers were about a quarter too high, and absorption near the edge was often only half the measured."}, "notes": ["r²SCAN misplaces the f levels of La, so the transitions from or to them are unreliable.", "The onsets share the error of HSE06's gap. In our tests on 19 crystals other than halides to which it gave over 6 eV, HSE06 missed the measured gap, mostly an edge of absorption, by 0.65 eV on average, and was usually too narrow.", "Coordinates of k are in the reciprocal axes of the conventional cell.", "The remaining notes are on the crystal's structure and ground state.", "The gap in r²SCAN is typically 20 to 30% too narrow, by our tests."], "structure": {"cell": {"a": 4.555, "b": 12.678, "c": 7.185, "beta": 111.21}, "sites": [["La", "4e", 0.1601, 0.0666, 0.3018], ["H", "4e", 0.2101, 0.6537, 0.968], ["S", "4e", 0.4004, 0.144, 0.8858], ["O", "4e", 0.1958, 0.0696, 0.9483], ["O", "4e", 0.225, 0.2424, 0.8151], ["O", "4e", 0.2364, 0.5865, 0.037], ["O", "4e", 0.3119, 0.665, 0.4427], ["O", "4e", 0.4677, 0.094, 0.7198]], "relaxed_in": "r²SCAN", "starting_structure": "a guess, made by putting other elements into another crystal's structure, and relaxing or resizing it with learned potentials"}, "values": {"refractive_index_at_long_wavelengths": 1.69, "electronic_permittivity": 2.86, "refractive_index_at_589_nm": 1.7, "refractive_index_at_589_nm_by_polarisation": {"at 26° from c": 1.69, "at 48° from a": 1.71, "along b": 1.71}, "birefringence_at_long_wavelengths": 0.015, "birefringence_at_589_nm": 0.016, "abbe_number": 76, "onset_of_direct_absorption_at_1_per_μm_eV": 7.57, "onset_above_band_gap_eV": 0.31, "onset_of_direct_absorption_at_10_per_μm_eV": 7.8, "direct_absorption_at_589_nm_per_μm": 0, "efficiency_of_an_ideal_solar_cell_0.5_μm_thick_by_direct_absorption_percent": 0.0}, "ground_state": {"method": "r²SCAN", "program": "dft", "energy_above_hull_meV_per_atom": 0, "magnetic_order": "none"}, "notes_on_the_results": {"notes": ["Every transition is moved up by 2.09 eV, which makes the least direct gap 7.45 eV, as in HSE06. The band gap in HSE06 is 7.26 eV, and without phonons nothing is absorbed between the two.", "The transition across r²SCAN's least direct gap, at the zone-boundary point k = (0.5, 0.5, −0.5), is forbidden or nearly so: its Kane energy 2|p|²/m is under 0.01 eV. The first transition at that point whose mean Kane energy is 1 eV or more lies 1.73 eV higher.", "Some polarisation reaches 1 per μm at 7.50 eV, and at 7.60 eV all of them do, a spread of 0.10 eV. The first polarisation lies along a and the last along b, 90° apart.", "Up to 14 eV, the mean ε₂, smoothed by 0.1 eV, has peaks of 1.4 at 8.1 eV, 3.5 at 10.7 eV and 3.7 at 11.7 eV."]}, "run_times": {"this_property": ["HSE06 single point with band energies (32 atoms, 12 k-points, bands at 4 k-points): 15 s on 16 vCPUs (Intel Xeon).", "r²SCAN single point with independent-particle optics (32 atoms, 48 k-points, 24-point k-mesh for the optics, 232 bands, k·p interpolation between the k-points): 79 s on 16 vCPUs (Intel Xeon).", "r²SCAN single point with independent-particle optics (32 atoms, 48 k-points, 1 k-point for the optics, 105 empty bands): 21 s on 16 vCPUs (Intel Xeon).", "Together these used 31 vCPU-minutes."]}}